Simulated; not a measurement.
{"formula": "Ni3Mo2O8(SeO3)", "space_group": "P-1", "property": "effective masses", "method": {"name": "r²SCAN+U without spin–orbit coupling or phonons, as the bare bands' conductivity masses, averaged over each edge's carriers at 300 K", "program": "The DFT code and BoltzTraP2 26.3.1"}, "notes": ["A carrier's mass is the harmonic mean over directions.", "The distance to the next band is the least at one k-point, among the states within 0.1 eV of the edge.", "A density-of-states mass is that of one band with both spins which would hold as many carriers.", "The moments are held in their order, which a real crystal may have lost at 300 K. Another order, even of nearly the same energy, can halve or double a heavy mass.", "These masses can depend strongly on the U, and with the same U two codes differed by a quarter in one of our tests. Real carriers in such a crystal may hop as small polarons, which are left out.", "Coordinates of k are in the reciprocal axes of the conventional cell.", "The remaining notes are on the crystal's structure and ground state.", "In our tests on oxides of divalent Mn or Ni, the gap in r²SCAN with a U was mostly too narrow, by up to 1.8 eV.", "r²SCAN+U can choose the wrong magnetic order, or give one to a crystal that really has none."], "caution": "Some of these results are doubtful; see the notes after them.", "values": {"electron_mass_mₑ": 9.7, "electron_masses_by_direction_mₑ": {"at 19° from [1−1−1]": 6.7, "at 11° from [1−11]": 8.3, "at 16° from [110]": 25}, "electron_density_of_states_mass_mₑ": 6.5, "effective_density_of_conduction_states_at_300_K_per_cm3": 4.2e+20, "conduction_bottom_at": "zone-boundary point k = (0, 0.5, 0.5)", "distance_to_the_next_conduction_band_of_its_spin_eV": 0.01, "distance_to_the_conduction_bottom_of_the_other_spin_eV": 0.1, "hole_mass_mₑ": 3.6, "hole_masses_by_direction_mₑ": {"at 11° from b": 1.6, "at 4° from [1−11]": 4.7, "at 27° from [10−1]": 43}, "hole_density_of_states_mass_mₑ": 3.6, "effective_density_of_valence_states_at_300_K_per_cm3": 1.7e+20, "valence_top_at": "near k = (0.31, 0.46, 0.67)", "distance_to_the_next_valence_band_of_its_spin_eV": 0.18, "distance_to_the_valence_top_of_the_other_spin_eV": 0.29}, "structure": {"cell": {"a": 6.47, "b": 6.474, "c": 9.998, "alpha": 74.05, "beta": 86.36, "gamma": 84.83}, "sites": [["Ni", "2i", 0.037, 0.3052, 0.1268], ["Ni", "2i", 0.2281, 0.6858, 0.6135], ["Ni", "2i", 0.3317, 0.322, 0.8699], ["Mo", "2i", 0.1126, 0.711, 0.2331], ["Mo", "2i", 0.2146, 0.2842, 0.4993], ["Se", "2i", 0.4679, 0.8559, 0.8196], ["O", "2i", 0.0108, 0.3621, 0.9124], ["O", "2i", 0.066, 0.9871, 0.1908], ["O", "2i", 0.086, 0.3432, 0.3248], ["O", "2i", 0.1248, 0.6506, 0.4343], ["O", "2i", 0.203, 0.0079, 0.557], ["O", "2i", 0.2177, 0.3515, 0.6736], ["O", "2i", 0.2837, 0.6668, 0.816], ["O", "2i", 0.3317, 0.9944, 0.9163], ["O", "2i", 0.3543, 0.3084, 0.0713], ["O", "2i", 0.3736, 0.6702, 0.1951], ["O", "2i", 0.4706, 0.3191, 0.4436]], "relaxed_in": "r²SCAN+U (U = 2.4 eV on Ni and 2.7 eV on Mo)", "starting_structure": "a measured one from the Crystallography Open Database"}, "ground_state": {"method": "r²SCAN+U", "program": "dft", "energy_above_hull_meV_per_atom": 0, "magnetic_order": "ferromagnetic", "kind_of_order_is_decided_in_this_method": false}, "notes_on_the_results": {"notes": ["HSE06 puts the conduction bottom at zone-boundary point k = (0.5, 0.5, 0.5), so the electrons' masses may differ from these.", "The remaining notes are on the crystal's structure and ground state.", "The magnetic order is undecided, since the lowest states are too close to rank with confidence.", "The gap depends on the order: in r²SCAN+U and on the same k-points, another state, with opposed spins and no net moment, has a gap that is 0.14 eV wider."], "on_the_method": {"known_error": "We have no test on magnets or on bands as narrow as its electrons' and holes', whose masses depend strongly on the functional and the U, and whose real carriers often hop as small polarons."}}, "run_times": {"this_property": ["r²SCAN+U single point with band energies, 8 runs (34 atoms, 108 k-points, spin-polarised): from 48 s (bands at 1 k-point) to 2.7 min (bands at 160 k-points) on 16 vCPUs (AMD EPYC), summing to 15 min.", "BoltzTraP2, band interpolation and Boltzmann transport (34 atoms, 18 bands, 332 irreducible k-points): 5 s on 4 vCPUs (AMD EPYC).", "Together these used 4.0 vCPU-hours."]}}